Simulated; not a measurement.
{"material": "amorphous P₀.₉Si₀.₁O₂.₄₅ on Si", "family": "amorphous insulators on silicon, germanium and other cubic channels", "design": {"channel": "Si", "host": "P", "guest": "Si", "share": 0.1, "nitrogen": 0}, "what": "one periodic stack of amorphous P₀.₉Si₀.₁O₂.₄₅ and Si(001), with two interfaces", "formula": "O104P32Si92", "method": "A stack is periodic, with two abrupt interfaces on Si(001), and has no native oxide, interlayer, hydrogen or fixed charge. The insulator has just enough extra anions to take the electrons of the faces' cut bonds. The insulator was melted and quenched between the faces by the learned potential PET-MAD, with every mass set to 25 u, under restraints that keep the channel whole, its back bonds free of anions, the anions apart and the film unpolarised. Then r²SCAN relaxed it for up to about eight steps at one k-point, with the channel's inner planes held, and lined up the two sides by the potentials at their atoms. The insulator's edges are medians over 6 cells of the glass alone, which PET-MAD quenched and r²SCAN relaxed. They are from PBE0 with 1/ε∞ of exact exchange, in one snapshot of PET-MAD's zero-point and 300 K vibrations. The channel's edges are HSE06's at r²SCAN's lattice, with the valence edge raised as spin–orbit coupling raises r²SCAN's. The code is our DFT code, but for the channel's lattice and spin–orbit shift and the glass's ε∞, which are VASP's.", "check_against_measurements": {"summary": "This method failed its check, against internal photoemission from one group on 12 channels and photoemission from seven groups on silicon. Between channels, a change in the insulator's conduction edge over the channel's valence edge was 0.68 eV off (root mean square), where 0.5 was allowed and predicting no change gives 0.70. A change of insulator was 0.69 eV off for electrons, against 0.64, and 0.87 for holes, against 0.92. Without silica, both were about twice as far off as predicting no change. Against internal photoemission, the conduction edges of insulators other than silica lay 0.5 eV too low on silicon, on average, and 0.5 eV too high on germanium. Barriers for holes were 0.7 eV too high on average, and Al₂O₃'s and HfO₂'s on silicon 0.9 to 2.3 eV too high. Nine of the alloy channels weren't compared, SiGe among them. The channel's gap, which the barrier for electrons subtracts, is unchecked, as are the density, the permittivity and the bonds.", "properties": {}}, "caveats": ["The potential feels no long-range field, and it sets where the ions near the interface end up, and so the interface's dipole. Melting eight pairs again in r²SCAN moved their mean barriers by up to 0.7 eV, and the standard errors leave that out.", "A stack has a gap if r²SCAN gives it over 0.3 eV at its one k-point. The others are averaged in, and the mean is unsound if they are the majority.", "By our own rule, a cell is partly crystallised if its cations' strongest Bragg peak is over half a perfect crystal's. Glassy ones have 0.15 to 0.4 of it, and some lie between.", "The hybrid's gaps of these glasses can miss those of real films by about 2 eV either way. Silica's is 9.9 eV against a measured 8.9 (Afanas'ev and Stesmans, 2000)."], "this_stack": {"electron_barrier_ev": null, "hole_barrier_ev": null, "r2scan_gap_at_one_k_point_ev": 0.129}, "mean_of_all_stacks": {"electron_barrier_ev": null, "hole_barrier_ev": null, "percent_with_a_gap": 30.0}, "partly_crystallised": false, "strongest_bragg_peak_of_the_cations": 0.324, "mean_atom_of_the_channel_faces": {"bonds_to_insulator_anions": 2.25, "bonds_to_insulator_cations": 0.0, "bonds_along_the_face": 0.0, "share_with_under_four_bonds": 0.0}, "largest_force_left_ev_angstrom": 1.086, "quench_ps": 13.8, "structure_from_learned_potential": {"lattice_angstrom": [[10.88, 0.0, 0.0], [0.0, 10.88, 0.0], [0.0, 0.0, 35.546]], "sites_fractional": [["Si", 0.9677, 0.9633, 0.3812], ["Si", 0.2488, 0.2677, 0.3873], ["Si", 0.0093, 0.5472, 0.3908], ["Si", 0.241, 0.728, 0.3776], ["Si", 0.5219, 0.0247, 0.3811], ["Si", 0.7279, 0.2279, 0.3821], ["Si", 0.5317, 0.5308, 0.3785], ["Si", 0.7492, 0.7478, 0.3812], ["Si", 0.1242, 0.3913, 0.3469], ["Si", 0.371, 0.1345, 0.3469], ["Si", 0.1266, 0.8755, 0.344], ["Si", 0.3791, 0.6206, 0.3408], ["Si", 0.6268, 0.3732, 0.3438], ["Si", 0.8778, 0.1246, 0.3456], ["Si", 0.6263, 0.8785, 0.3441], ["Si", 0.8775, 0.624, 0.3431], ["Si", 0.0051, 0.2549, 0.3087], ["Si", 0.2514, 0.0044, 0.3074], ["Si", 0.0016, 0.7505, 0.3056], ["Si", 0.2495, 0.4975, 0.3052], ["Si", 0.4977, 0.2509, 0.3065], ["Si", 0.7522, 0.0028, 0.3061], ["Si", 0.5016, 0.7539, 0.3057], ["Si", 0.7525, 0.4982, 0.306], ["Si", 0.125, 0.125, 0.2678], ["Si", 0.375, 0.375, 0.2678], ["Si", 0.125, 0.625, 0.2678], ["Si", 0.375, 0.875, 0.2678], ["Si", 0.625, 0.125, 0.2678], ["Si", 0.875, 0.375, 0.2678], ["Si", 0.625, 0.625, 0.2678], ["Si", 0.875, 0.875, 0.2678], ["Si", 0.0, 0.0, 0.2296], ["Si", 0.25, 0.25, 0.2296], ["Si", 0.0, 0.5, 0.2296], ["Si", 0.25, 0.75, 0.2296], ["Si", 0.5, 0.0, 0.2296], ["Si", 0.75, 0.25, 0.2296], ["Si", 0.5, 0.5, 0.2296], ["Si", 0.75, 0.75, 0.2296], ["Si", 0.125, 0.375, 0.1913], ["Si", 0.375, 0.125, 0.1913], ["Si", 0.125, 0.875, 0.1913], ["Si", 0.375, 0.625, 0.1913], ["Si", 0.625, 0.375, 0.1913], ["Si", 0.875, 0.125, 0.1913], ["Si", 0.625, 0.875, 0.1913], ["Si", 0.875, 0.625, 0.1913], ["Si", 0.0, 0.25, 0.153], ["Si", 0.25, 0.0, 0.153], ["Si", 0.0, 0.75, 0.153], ["Si", 0.25, 0.5, 0.153], ["Si", 0.5, 0.25, 0.153], ["Si", 0.75, 0.0, 0.153], ["Si", 0.5, 0.75, 0.153], ["Si", 0.75, 0.5, 0.153], ["Si", 0.125, 0.125, 0.1148], ["Si", 0.375, 0.375, 0.1148], ["Si", 0.125, 0.625, 0.1148], ["Si", 0.375, 0.875, 0.1148], ["Si", 0.625, 0.125, 0.1148], ["Si", 0.875, 0.375, 0.1148], ["Si", 0.625, 0.625, 0.1148], ["Si", 0.875, 0.875, 0.1148], ["Si", 0.9984, 0.0031, 0.0779], ["Si", 0.2474, 0.2482, 0.0732], ["Si", 0.0002, 0.5, 0.0742], ["Si", 0.2534, 0.7473, 0.0743], ["Si", 0.4925, 0.9991, 0.0759], ["Si", 0.7481, 0.2568, 0.0756], ["Si", 0.4972, 0.5039, 0.0759], ["Si", 0.7505, 0.7458, 0.0769], ["Si", 0.1277, 0.3822, 0.0322], ["Si", 0.3594, 0.1026, 0.0335], ["Si", 0.1121, 0.8693, 0.0401], ["Si", 0.3868, 0.6309, 0.0336], ["Si", 0.6177, 0.3767, 0.0364], ["Si", 0.8808, 0.1365, 0.0396], ["Si", 0.6151, 0.8676, 0.0412], ["Si", 0.8594, 0.6105, 0.0375], ["Si", 0.0196, 0.2324, 0.9965], ["Si", 0.1938, 0.0008, 0.9936], ["Si", 0.9562, 0.7684, 0.0052], ["Si", 0.2884, 0.4782, 0.9954], ["Si", 0.4747, 0.2502, 0.0018], ["Si", 0.7639, 0.985, 0.0115], ["Si", 0.5344, 0.74, 0.9877], ["Si", 0.6612, 0.5015, 0.9829], ["O", 0.0043, 0.7698, 0.9604], ["O", 0.9486, 0.2895, 0.9583], ["O", 0.4935, 0.8265, 0.6632], ["O", 0.7836, 0.6612, 0.8965], ["O", 0.6951, 0.4385, 0.531], ["O", 0.0174, 0.0053, 0.4234], ["O", 0.3508, 0.3344, 0.8576], ["P", 0.8394, 0.6339, 0.4502], ["O", 0.5547, 0.8744, 0.9597], ["O", 0.4808, 0.5197, 0.7356], ["O", 0.1425, 0.7421, 0.9076], ["O", 0.8575, 0.8783, 0.9984], ["P", 0.3488, 0.9007, 0.4378], ["O", 0.1112, 0.7995, 0.8393], ["O", 0.4535, 0.9569, 0.7208], ["O", 0.7874, 0.4984, 0.4465], ["P", 0.4053, 0.675, 0.5712], ["O", 0.4939, 0.4894, 0.4215], ["O", 0.9251, 0.4827, 0.6872], ["O", 0.1317, 0.3396, 0.5898], ["O", 0.1312, 0.6318, 0.3849], ["P", 0.6663, 0.1363, 0.6622], ["P", 0.3704, 0.4502, 0.4421], ["P", 0.9987, 0.2886, 0.5891], ["O", 0.3033, 0.7839, 0.7029], ["O", 0.7199, 0.0593, 0.6332], ["P", 0.4866, 0.2814, 0.8495], ["O", 0.6321, 0.638, 0.3781], ["P", 0.6692, 0.4658, 0.8139], ["O", 0.4665, 0.5717, 0.5448], ["P", 0.2386, 0.2393, 0.7422], ["O", 0.7761, 0.2887, 0.4216], ["O", 0.9365, 0.3283, 0.6322], ["O", 0.2696, 0.5365, 0.4366], ["O", 0.6253, 0.1253, 0.3942], ["O", 0.9619, 0.3069, 0.8018], ["O", 0.481, 0.1791, 0.8234], ["O", 0.7778, 0.4402, 0.9613], ["P", 0.945, 0.5386, 0.5818], ["O", 0.2746, 0.4245, 0.5437], ["O", 0.3369, 0.2285, 0.6452], ["P", 0.4282, 0.8298, 0.7043], ["O", 0.7293, 0.4106, 0.6528], ["P", 0.8706, 0.3741, 0.4422], ["O", 0.8324, 0.1628, 0.7618], ["O", 0.6766, 0.3027, 0.5912], ["O", 0.7469, 0.1697, 0.6982], ["O", 0.3174, 0.3668, 0.75], ["P", 0.5557, 0.712, 0.6421], ["O", 0.1502, 0.2515, 0.712], ["P", 0.9759, 0.6894, 0.5187], ["P", 0.4851, 0.1515, 0.9216], ["O", 0.5312, 0.2034, 0.96], ["P", 0.8759, 0.4415, 0.6519], ["O", 0.3434, 0.1428, 0.7376], ["O", 0.6046, 0.1115, 0.7501], ["O", 0.3644, 0.3466, 0.9962], ["O", 0.3595, 0.1069, 0.9197], ["O", 0.7183, 0.0353, 0.9681], ["P", 0.6456, 0.3175, 0.5415], ["O", 0.5854, 0.0413, 0.9122], ["P", 0.7932, 0.7992, 0.8835], ["O", 0.6773, 0.7353, 0.6275], ["O", 0.0003, 0.5151, 0.9665], ["O", 0.3552, 0.8797, 0.4777], ["O", 0.4257, 0.7991, 0.5582], ["O", 0.5437, 0.4742, 0.9545], ["Si", 0.4131, 0.4401, 0.5294], ["O", 0.7528, 0.72, 0.429], ["P", 0.1436, 0.7756, 0.951], ["O", 0.1635, 0.1786, 0.8514], ["O", 0.4671, 0.9593, 0.4192], ["O", 0.5136, 0.3808, 0.6349], ["Si", 0.8614, 0.5463, 0.8763], ["O", 0.5435, 0.608, 0.6745], ["P", 0.4392, 0.554, 0.9336], ["O", 0.0798, 0.5571, 0.5917], ["O", 0.002, 0.1107, 0.8104], ["Si", 0.4832, 0.1096, 0.7221], ["P", 0.3686, 0.3575, 0.6447], ["P", 0.7396, 0.0859, 0.7369], ["O", 0.1897, 0.9137, 0.9539], ["O", 0.1415, 0.3704, 0.8315], ["O", 0.5082, 0.2912, 0.717], ["O", 0.0585, 0.5886, 0.5081], ["O", 0.7724, 0.959, 0.7301], ["O", 0.1075, 0.1189, 0.9822], ["P", 0.0889, 0.2352, 0.815], ["Si", 0.2126, 0.4796, 0.5825], ["O", 0.9632, 0.632, 0.4294], ["O", 0.5294, 0.2478, 0.8924], ["O", 0.7456, 0.8741, 0.92], ["O", 0.2146, 0.6971, 0.9765], ["O", 0.7816, 0.1698, 0.8329], ["O", 0.4143, 0.4225, 0.4824], ["P", 0.2119, 0.3113, 0.8669], ["O", 0.1419, 0.1068, 0.4772], ["O", 0.9367, 0.8284, 0.8872], ["O", 0.8465, 0.6741, 0.4905], ["O", 0.9283, 0.4083, 0.5653], ["O", 0.8612, 0.8629, 0.3859], ["O", 0.9926, 0.6168, 0.8663], ["O", 0.6819, 0.1984, 0.5262], ["O", 0.4543, 0.6857, 0.9511], ["O", 0.1742, 0.3432, 0.9048], ["O", 0.7357, 0.8364, 0.8487], ["P", 0.9158, 0.427, 0.9492], ["O", 0.6594, 0.6525, 0.9852], ["O", 0.4974, 0.3282, 0.5449], ["O", 0.3414, 0.3224, 0.4206], ["O", 0.3049, 0.4498, 0.6193], ["O", 0.5682, 0.3929, 0.8432], ["O", 0.9979, 0.821, 0.5202], ["O", 0.8699, 0.5455, 0.6191], ["O", 0.7845, 0.4843, 0.844], ["P", 0.8736, 0.1858, 0.804], ["O", 0.897, 0.6424, 0.557], ["P", 0.5801, 0.6193, 0.7182], ["O", 0.9016, 0.4369, 0.9055], ["P", 0.4242, 0.3982, 0.7223], ["P", 0.1345, 0.0752, 0.4381], ["O", 0.2741, 0.6254, 0.5771], ["O", 0.7093, 0.3745, 0.786], ["O", 0.3591, 0.4304, 0.684], ["P", 0.0505, 0.7481, 0.8717], ["O", 0.6124, 0.5847, 0.8059], ["O", 0.1427, 0.183, 0.4079], ["O", 0.2448, 0.9917, 0.4214], ["O", 0.536, 0.1061, 0.6776], ["O", 0.1854, 0.2122, 0.7822], ["O", 0.9272, 0.3246, 0.4755], ["O", 0.5209, 0.7455, 0.7293], ["O", 0.315, 0.5048, 0.95], ["O", 0.9615, 0.4117, 0.4089], ["P", 0.6426, 0.3162, 0.6321], ["O", 0.3234, 0.7854, 0.4121], ["P", 0.6489, 0.9537, 0.9403], ["O", 0.7065, 0.5941, 0.7266], ["O", 0.4622, 0.6526, 0.6136], ["O", 0.4483, 0.5501, 0.8929]]}, "structure_after_r2scan": {"lattice_angstrom": [[10.88, 0.0, 0.0], [0.0, 10.88, 0.0], [0.0, 0.0, 35.546]], "sites_fractional": [["Si", 0.9655, 0.9646, 0.3828], ["Si", 0.2517, 0.2625, 0.3865], ["Si", 0.0035, 0.5639, 0.3949], ["Si", 0.2391, 0.726, 0.3793], ["Si", 0.5221, 0.0264, 0.3829], ["Si", 0.7272, 0.2294, 0.3834], ["Si", 0.5345, 0.5341, 0.3777], ["Si", 0.7487, 0.7508, 0.384], ["Si", 0.1346, 0.3771, 0.3431], ["Si", 0.3711, 0.1312, 0.3458], ["Si", 0.1242, 0.8743, 0.3462], ["Si", 0.3798, 0.6251, 0.3416], ["Si", 0.6273, 0.3733, 0.3447], ["Si", 0.8749, 0.1238, 0.3469], ["Si", 0.6263, 0.8809, 0.3448], ["Si", 0.8801, 0.6258, 0.3436], ["Si", 0.0007, 0.2505, 0.3081], ["Si", 0.2488, 0.0009, 0.3076], ["Si", 0.0029, 0.7519, 0.3061], ["Si", 0.2527, 0.502, 0.3051], ["Si", 0.4986, 0.2517, 0.3065], ["Si", 0.7521, 0.0029, 0.3063], ["Si", 0.5026, 0.7558, 0.3059], ["Si", 0.7533, 0.4978, 0.3067], ["Si", 0.125, 0.125, 0.2678], ["Si", 0.375, 0.375, 0.2678], ["Si", 0.125, 0.625, 0.2678], ["Si", 0.375, 0.875, 0.2678], ["Si", 0.625, 0.125, 0.2678], ["Si", 0.875, 0.375, 0.2678], ["Si", 0.625, 0.625, 0.2678], ["Si", 0.875, 0.875, 0.2678], ["Si", 0.0, 0.0, 0.2296], ["Si", 0.25, 0.25, 0.2296], ["Si", 0.0, 0.5, 0.2296], ["Si", 0.25, 0.75, 0.2296], ["Si", 0.5, 0.0, 0.2296], ["Si", 0.75, 0.25, 0.2296], ["Si", 0.5, 0.5, 0.2296], ["Si", 0.75, 0.75, 0.2296], ["Si", 0.125, 0.375, 0.1913], ["Si", 0.375, 0.125, 0.1913], ["Si", 0.125, 0.875, 0.1913], ["Si", 0.375, 0.625, 0.1913], ["Si", 0.625, 0.375, 0.1913], ["Si", 0.875, 0.125, 0.1913], ["Si", 0.625, 0.875, 0.1913], ["Si", 0.875, 0.625, 0.1913], ["Si", 0.0, 0.25, 0.153], ["Si", 0.25, 0.0, 0.153], ["Si", 0.0, 0.75, 0.153], ["Si", 0.25, 0.5, 0.153], ["Si", 0.5, 0.25, 0.153], ["Si", 0.75, 0.0, 0.153], ["Si", 0.5, 0.75, 0.153], ["Si", 0.75, 0.5, 0.153], ["Si", 0.125, 0.125, 0.1148], ["Si", 0.375, 0.375, 0.1148], ["Si", 0.125, 0.625, 0.1148], ["Si", 0.375, 0.875, 0.1148], ["Si", 0.625, 0.125, 0.1148], ["Si", 0.875, 0.375, 0.1148], ["Si", 0.625, 0.625, 0.1148], ["Si", 0.875, 0.875, 0.1148], ["Si", 0.9997, 0.0029, 0.078], ["Si", 0.2517, 0.245, 0.0752], ["Si", 0.004, 0.4969, 0.0761], ["Si", 0.2552, 0.7484, 0.0743], ["Si", 0.497, 0.9941, 0.076], ["Si", 0.7503, 0.2548, 0.0763], ["Si", 0.497, 0.505, 0.0767], ["Si", 0.7506, 0.7395, 0.0744], ["Si", 0.1348, 0.3835, 0.0372], ["Si", 0.3638, 0.1023, 0.0357], ["Si", 0.1268, 0.8831, 0.0398], ["Si", 0.3919, 0.6356, 0.0342], ["Si", 0.6188, 0.3758, 0.0391], ["Si", 0.8815, 0.1359, 0.04], ["Si", 0.6202, 0.8677, 0.0388], ["Si", 0.8939, 0.6141, 0.0328], ["Si", 0.0237, 0.2428, 0.0023], ["Si", 0.2031, 0.0198, 0.993], ["Si", 0.9779, 0.7846, 0.0054], ["Si", 0.2936, 0.4777, 0.0007], ["Si", 0.4774, 0.2513, 0.007], ["Si", 0.7712, 0.9848, 0.01], ["Si", 0.5451, 0.7332, 0.9881], ["Si", 0.6445, 0.4863, 0.9828], ["O", 0.0221, 0.7589, 0.9612], ["O", 0.957, 0.3135, 0.965], ["O", 0.525, 0.7845, 0.6555], ["O", 0.8038, 0.6843, 0.897], ["O", 0.6992, 0.3618, 0.514], ["O", 0.0151, 0.0117, 0.4246], ["O", 0.3843, 0.32, 0.842], ["P", 0.8388, 0.6394, 0.4535], ["O", 0.5907, 0.8524, 0.9554], ["O", 0.5217, 0.5014, 0.7256], ["O", 0.1575, 0.765, 0.907], ["O", 0.8653, 0.8774, 0.9971], ["P", 0.3444, 0.9017, 0.4387], ["O", 0.138, 0.8053, 0.8371], ["O", 0.4652, 0.9075, 0.7124], ["O", 0.7952, 0.5017, 0.4478], ["P", 0.4468, 0.6377, 0.5666], ["O", 0.4964, 0.4941, 0.4204], ["O", 0.9373, 0.4009, 0.6778], ["O", 0.1407, 0.3276, 0.5745], ["O", 0.1397, 0.6175, 0.3885], ["P", 0.6935, 0.0981, 0.6513], ["P", 0.3811, 0.4376, 0.4408], ["P", 0.0073, 0.2858, 0.5674], ["O", 0.3519, 0.7067, 0.6989], ["O", 0.7499, 0.0156, 0.6245], ["P", 0.5115, 0.2622, 0.8557], ["O", 0.6358, 0.6405, 0.3798], ["P", 0.7005, 0.4457, 0.8272], ["O", 0.5018, 0.5318, 0.5403], ["P", 0.289, 0.2182, 0.7295], ["O", 0.7844, 0.2938, 0.4215], ["O", 0.9496, 0.294, 0.6128], ["O", 0.2734, 0.5162, 0.4423], ["O", 0.6238, 0.128, 0.3966], ["O", 0.9937, 0.2834, 0.7933], ["O", 0.5372, 0.1442, 0.8387], ["O", 0.7577, 0.4252, 0.9576], ["P", 0.9733, 0.5396, 0.5775], ["O", 0.2938, 0.413, 0.5338], ["O", 0.3687, 0.1978, 0.6414], ["P", 0.4654, 0.7752, 0.6968], ["O", 0.7493, 0.3764, 0.6354], ["P", 0.8789, 0.3785, 0.4422], ["O", 0.8503, 0.1526, 0.7526], ["O", 0.6967, 0.25, 0.578], ["O", 0.7751, 0.1326, 0.6877], ["O", 0.3725, 0.3391, 0.7376], ["P", 0.6007, 0.6795, 0.6336], ["O", 0.1965, 0.2324, 0.7008], ["P", 0.9817, 0.7134, 0.52], ["P", 0.4776, 0.1461, 0.9312], ["O", 0.5422, 0.2049, 0.9664], ["P", 0.8969, 0.3949, 0.6393], ["O", 0.3902, 0.1172, 0.7256], ["O", 0.6322, 0.0714, 0.7393], ["O", 0.3659, 0.3457, 0.999], ["O", 0.3593, 0.0895, 0.9403], ["O", 0.7271, 0.0354, 0.9671], ["P", 0.6427, 0.2516, 0.5311], ["O", 0.5774, 0.0456, 0.916], ["P", 0.8129, 0.8159, 0.8781], ["O", 0.7136, 0.7204, 0.6164], ["O", 0.9356, 0.5279, 0.9904], ["O", 0.3488, 0.8858, 0.4788], ["O", 0.4754, 0.7615, 0.555], ["O", 0.5266, 0.4654, 0.9554], ["Si", 0.4364, 0.4074, 0.5236], ["O", 0.7497, 0.7219, 0.432], ["P", 0.1565, 0.7975, 0.9499], ["O", 0.1842, 0.1819, 0.8393], ["O", 0.4638, 0.9573, 0.4197], ["O", 0.5358, 0.3433, 0.6191], ["Si", 0.887, 0.5647, 0.8827], ["O", 0.6175, 0.5784, 0.6667], ["P", 0.4253, 0.5524, 0.9352], ["O", 0.1106, 0.5473, 0.5851], ["O", 0.051, 0.0896, 0.79], ["Si", 0.5142, 0.0486, 0.7116], ["P", 0.3963, 0.3262, 0.6351], ["P", 0.7725, 0.0593, 0.7274], ["O", 0.1709, 0.9408, 0.9531], ["O", 0.1866, 0.3643, 0.81], ["O", 0.5696, 0.2852, 0.7015], ["O", 0.0733, 0.6234, 0.5076], ["O", 0.8188, 0.9349, 0.7261], ["O", 0.1167, 0.1404, 0.9852], ["P", 0.1279, 0.2198, 0.7987], ["Si", 0.2352, 0.46, 0.5738], ["O", 0.9638, 0.6466, 0.4325], ["O", 0.4812, 0.2476, 0.9013], ["O", 0.7619, 0.9061, 0.9112], ["O", 0.2454, 0.7376, 0.975], ["O", 0.8423, 0.1156, 0.8244], ["O", 0.4411, 0.3906, 0.4772], ["P", 0.2399, 0.3198, 0.8488], ["O", 0.1444, 0.1087, 0.4781], ["O", 0.9561, 0.8473, 0.8827], ["O", 0.8469, 0.6736, 0.4941], ["O", 0.942, 0.4248, 0.5539], ["O", 0.86, 0.8634, 0.3896], ["O", 0.0138, 0.6309, 0.8679], ["O", 0.6561, 0.1257, 0.5178], ["O", 0.4633, 0.6804, 0.9515], ["O", 0.2014, 0.3684, 0.8849], ["O", 0.7567, 0.8351, 0.842], ["P", 0.898, 0.4402, 0.9586], ["O", 0.6649, 0.6339, 0.9881], ["O", 0.5013, 0.2856, 0.5407], ["O", 0.3563, 0.3169, 0.4153], ["O", 0.3194, 0.407, 0.6099], ["O", 0.6054, 0.3665, 0.8582], ["O", 0.9823, 0.8464, 0.5204], ["O", 0.9082, 0.5235, 0.6165], ["O", 0.8157, 0.4665, 0.8589], ["P", 0.9161, 0.1529, 0.7926], ["O", 0.9222, 0.658, 0.5604], ["P", 0.6346, 0.5881, 0.7114], ["O", 0.939, 0.4905, 0.9208], ["P", 0.4756, 0.3783, 0.7087], ["P", 0.1346, 0.0778, 0.4389], ["O", 0.3131, 0.5992, 0.5736], ["O", 0.7431, 0.3551, 0.7999], ["O", 0.4022, 0.4134, 0.6718], ["P", 0.0714, 0.7637, 0.8695], ["O", 0.6423, 0.5647, 0.8216], ["O", 0.1444, 0.1883, 0.4095], ["O", 0.2413, 0.9918, 0.4213], ["O", 0.5661, 0.0607, 0.6686], ["O", 0.2363, 0.1906, 0.7699], ["O", 0.943, 0.3281, 0.4741], ["O", 0.5788, 0.7185, 0.7206], ["O", 0.3013, 0.5126, 0.9553], ["O", 0.969, 0.4232, 0.4089], ["P", 0.6625, 0.2754, 0.6185], ["O", 0.3181, 0.7823, 0.4146], ["P", 0.6618, 0.955, 0.9376], ["O", 0.753, 0.559, 0.7267], ["O", 0.5072, 0.6064, 0.6084], ["O", 0.4227, 0.5437, 0.8947]]}, "definitions": "The barrier for holes is the channel's valence edge less the insulator's, and that for electrons is the insulator's conduction edge less the channel's. By our own rule, the glass's valence edge passes over one filled level for every 20 anions, which in oxides usually puts it 0.2 to 0.7 eV under the highest, and with nitrogen can put it further. Its conduction edge passes over up to as many empty levels that are spread over fewer than ten atoms.", "notes_on_the_results": {"why_null": "Most of this design's stacks have no gap, so charge can cross their interfaces and pin the line-up. The mean barriers are left null, as are those of each stack with no gap."}, "run_times": ["r²SCAN and HSE06 on the channel's crystal in our DFT code (8 atoms): 26 s on 16 vCPUs (Intel Xeon).", "melt, quench and vibrations of the glass with PET-MAD, 6 runs (107 atoms): 1,215 to 2,774 s each on 4 vCPUs (AMD EPYC, Intel Xeon).", "r²SCAN relaxation of the glass in our DFT code, 6 runs (107 atoms): 667 to 1,378 s each on 16 vCPUs (AMD EPYC, Intel Xeon).", "levels of the glass in our DFT code, once with HSE06 and twice with dielectric-dependent PBE0, 6 runs (107 atoms): 243 to 469 s each on 16 vCPUs (AMD EPYC, Intel Xeon).", "melt and quench of the insulator on the channel with PET-MAD, 10 runs (228 atoms): 528 to 1,552 s each on 16 vCPUs (AMD EPYC, Intel Xeon).", "r²SCAN relaxation of the stack in our DFT code, 10 runs (228 atoms): 185 to 656 s each on 16 vCPUs (AMD EPYC, Intel Xeon)."]}